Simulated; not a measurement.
{"formula": "CeFe2Cl8", "space_group": "C2/m", "property": "Bader charges", "method": {"name": "r²SCAN+U+rVV10 (U = 2.5 eV on Fe), with Bader's analysis of the density", "program": "our DFT code", "known_error": "In our tests on over 100 crystals, our DFT code's and VASP's mean charges of an element differed by 0.01 e in the median, and by about 0.3 e at most, in perchlorates, where our DFT code's match a calculation with all the electrons."}, "notes": ["A Bader charge is not an oxidation state: in a salt it's usually smaller, and in an alloy it also counts how the atoms share the space.", "Our own script averages the atoms' charges, and gives any maximum of the density on a bond between two like atoms of a non-metal or metalloid to those atoms.", "The remaining notes are on the crystal's structure and ground state.", "r²SCAN leaves the 4f electron of trivalent Ce at the Fermi level, which can make an insulator a metal. A partly filled 4f shell has several states in r²SCAN, and a calculation can end in one that is up to 0.1 eV per atom above the lowest.", "Beside the open 4f shell of trivalent Ce, Eu or Yb, the gap in r²SCAN+U+rVV10 usually opens at the 4f levels, and was 4 to 8 times too narrow in our tests on five oxides.", "r²SCAN+U+rVV10 can choose the wrong magnetic order, or give one to a crystal that really has none."], "structure": {"cell": {"a": 12.996, "b": 7.384, "c": 6.226, "beta": 93.14}, "sites": [["Ce", "2a", 0, 0, 0], ["Fe", "4i", 0.1881, 0, 0.6298], ["Cl", "4i", 0.1747, 0, 0.2547], ["Cl", "4i", 0.3477, 0, 0.7545], ["Cl", "8j", 0.0874, 0.2398, 0.7448]], "relaxed_in": "r²SCAN+U+rVV10 (U = 2.5 eV on Fe)", "starting_structure": "a calculated one from the Alexandria database"}, "values": {"mean_charges_e": {"Ce": 2.18, "Fe": 1.37, "Cl": -0.61}, "mean_basin_volumes_Å3": {"Ce": 18.3, "Fe": 12.7, "Cl": 31.7}}, "ground_state": {"method": "r²SCAN+U+rVV10", "program": "our DFT code", "energy_above_hull_meV_per_atom": 140, "magnetic_order": "antiferromagnetic"}, "run_times": {"this_property": ["Our DFT code, r²SCAN+U+rVV10 single point with Bader charges (22 atoms, 72 k-points, spin-polarised): 87 s on 16 vCPUs (Intel Xeon)."]}}